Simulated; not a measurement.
{"formula": "Na3MnF7", "space_group": "Cm", "property": "effective masses", "method": {"name": "r²SCAN+U without spin–orbit coupling or phonons, as the bare bands' conductivity masses, averaged over each edge's carriers at 300 K", "program": "The DFT code and BoltzTraP2 26.3.1"}, "notes": ["A carrier's mass is the harmonic mean over directions.", "The distance to the next band is the least at one k-point, among the states within 0.1 eV of the edge.", "A density-of-states mass is that of one band with both spins which would hold as many carriers.", "The moments are held in their order, which a real crystal may have lost at 300 K. Another order, even of nearly the same energy, can halve or double a heavy mass.", "Values are capped at 50 mₑ. A heavier mass is only rough, and the interpolation's noise can make it far too light.", "These masses can depend strongly on the U, and with the same U two codes differed by a quarter in one of our tests. Real carriers in such a crystal may hop as small polarons, which are left out.", "Coordinates of k are in the reciprocal axes of the conventional cell.", "The remaining notes are on the crystal's structure and ground state.", "In our tests on five chlorides and bromides, the gap in r²SCAN with a U was up to 1.5 eV too narrow. We have tested no fluoride, whose gap may be several eV too narrow.", "r²SCAN+U can choose the wrong magnetic order, or give one to a crystal that really has none."], "caution": "Some of these results are doubtful; see the notes after them.", "structure": {"cell": {"a": 7.544, "b": 7.414, "c": 5.68, "beta": 116.5}, "sites": [["Na", "2a", 0, 0, 0], ["Na", "4b", 0.0119, 0.2694, 0.536], ["Mn", "2a", 0.4996, 0, 0.0278], ["F", "2a", 0.3502, 0, 0.2076], ["F", "2a", 0.6567, 0, 0.859], ["F", "2a", 0.9824, 0, 0.6169], ["F", "4b", 0.1437, 0.3183, 0.2432], ["F", "4b", 0.3539, 0.1754, 0.8045]], "relaxed_in": "r²SCAN+U (U = 1.7 eV on Mn)", "starting_structure": "a calculated one from the Alexandria database"}, "values": {"electron_mass_mₑ": 8.3, "electron_masses_by_direction_mₑ": {"along b": 6.5, "along a": 7.2, "normal to the ab plane": 14}, "electron_density_of_states_mass_mₑ": 4.9, "effective_density_of_conduction_states_at_300_K_per_cm3": 2.7e+20, "conduction_bottom_at": "zone-boundary point k = (1, 0, −0.5)", "distance_to_the_next_conduction_band_of_its_spin_eV": 0.17, "distance_to_the_conduction_bottom_of_the_other_spin_eV": 0.86, "hole_mass_mₑ": 34, "hole_masses_by_direction_mₑ": {"at 18° from the normal to the bc plane": 12, "along b": "over 50", "at 18° from c": "over 50"}, "hole_density_of_states_mass_mₑ": 28, "effective_density_of_valence_states_at_300_K_per_cm3": 3.8e+21, "valence_top_at": "Γ", "distance_to_the_next_valence_band_of_its_spin_eV": 0.32, "distance_to_the_valence_top_of_the_other_spin_eV": 0.01}, "ground_state": {"method": "r²SCAN+U", "program": "dft", "energy_above_hull_meV_per_atom": 65, "magnetic_order": "ferromagnetic", "kind_of_order_is_decided_in_this_method": false}, "notes_on_the_results": {"notes": ["Holes, whose edge lies at Γ: 11.8 mₑ at 18° from the normal to the bc plane, 440 along b and 610 at 18° from c, with a harmonic mean of 33.8. Their density-of-states mass, that of one band with both spins which would hold as many carriers as all their valleys do, is 28.2 mₑ. At the edge's own wavevector, the next band of its spin lies 0.42 eV lower. Among the states within 0.1 eV of the edge, that vertical distance falls to about 0.32 eV. The other spin's edge lies about 0.01 eV lower.", "The gap of these bands, 1.96 eV, is well under HSE06's, 3.43, but HSE06 can overstate the gaps of such compounds, so either may be the nearer.", "The remaining notes are on the crystal's structure and ground state.", "An estimate puts this formula's other structure higher. It rests on a stored DFT result in the DFT code's r²SCAN+U+rVV10, shifted by a fit to the scale of the DFT code's r²SCAN+U. Only the shift depends on a structure that a learned potential relaxed.", "The magnetic order is undecided, since the lowest states are too close to rank with confidence.", "The gap depends on the order: in r²SCAN+U and on the same k-points, another state, with opposed spins and no net moment, has a gap that is 0.11 eV wider."], "on_the_method": {"known_error": "We have no test on magnets or on bands as narrow as its electrons' and holes', whose masses depend strongly on the functional and the U, and whose real carriers often hop as small polarons."}}, "run_times": {"this_property": ["r²SCAN+U single point with band energies, 4 runs (11 atoms, 288 k-points, spin-polarised): from 21 s (bands at 301 k-points) to 50 s (bands at 320 k-points) on 16 vCPUs, summing to 2.4 min.", "BoltzTraP2, band interpolation and Boltzmann transport (11 atoms, 8 bands, 370 irreducible k-points): 6 s on 4 vCPUs (AMD EPYC).", "Together these used 39 vCPU-minutes."]}}